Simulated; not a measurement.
{"material": "amorphous SiO₂/largely crystalline HfO₂ with an oxide layer of 50% B and 50% Mo", "family": "dipole layers between amorphous silica and largely crystalline hafnia", "design": {"dopant": "Mo", "codopant": "B", "share": 50}, "added_cations_1e14_per_cm2": {"B": 3.63, "Mo": 3.63}, "method": "Learned potentials made this structure. NEP89 quenched the two films, and PET-MAD relaxed them, and then, with every mass set to 25 u, melted the middle of the stack at 5000 K, held it at 3200 K for 4.5 ps, cooled it to 1400 K in 9 ps and then to 100 K, and relaxed it. r²SCAN at 500 eV (PAW, Γ point, dipole correction) then relaxed it for up to 12 steps, towards 0.12 eV/Å. Atoms tagged 0 stayed where the potentials put them, and those tagged 2 moved as one body. The undoped stacks' and crystalline oxides' values were calculated beforehand in the DFT code, with the same PAW files. A threshold shift is the vacuum step of a blank, which is the same stack with a layer of HfO₂, less this stack's.", "check_against_measurements": "This method missed its check: for six elements, differences between mean shifts were 0.32 V off, where 0.25 was allowed and predicting no change gives 0.44. That supports a large change's direction, and not its size. The other quantities are unchecked. No measured shift was compared for B. No measured shift was compared for Mo.", "limits": "There is no silicon channel, gate metal or fixed charge, and the layer was put at the interface by hand. The potentials have no explicit long-range electrostatics. PET-MAD's energies favour large dipoles more than r²SCAN's do, so it probably exaggerates differences between layers. The slab's free faces can set its gap. The melt's height is fixed by an assumed volume for each oxide, which the added thickness mostly repeats.", "note": "This is one small glass. Its step scatters from glass to glass by 0.6 to 1.2 V, depending on the layer, so only the mean of many is a prediction. A state's shares are as the DFT code divides it among the atoms, and another division would give other shares.", "zero_of_the_shifts": "The blank only adds HfO₂ to HfO₂, which should shift nothing, yet its vacuum step lies 0.26 ± 0.05 V from that of the stack with no layer, for an unknown cause. So the zero of these shifts is unsure by about that much, and those from the blank were mostly more negative than the measured ones. This layer's mean shift is negative from the blank and positive from the stack with no layer, so the calculation doesn't show which way it moves a threshold.", "threshold_shift_of_all_cells_V": {"mean": -0.224, "standard_error": 0.072, "cells": 122, "mean_from_the_stack_with_no_layer": 0.048}, "r2SCAN": {"vacuum_step_hafnia_less_silica_eV": 0.501, "slab_gap_eV": 0.809, "highest_filled_state_shares": {"O": 0.95, "Si": 0.0, "Hf": 0.05, "Mo": 0.0, "B": 0.0}, "lowest_empty_state_shares": {"O": 0.36, "Si": 0.02, "Hf": 0.0, "Mo": 0.61, "B": 0.01}, "threshold_shift_V": -1.048, "largest_force_left_eV_per_angstrom": 0.462, "dopants": {"B": {"effective_coordination_number": 2.95, "oxygen_bond_angstrom": 1.37, "share_of_its_oxygens_on_Si": 0.08, "share_of_its_oxygens_on_Hf": 0.67}, "Mo": {"effective_coordination_number": 4.14, "oxygen_bond_angstrom": 1.809, "share_of_its_oxygens_on_Si": 0.17, "share_of_its_oxygens_on_Hf": 0.44}}, "Si_O_Si_bridges": 46, "oxygens_on_one_Si": 4, "O_O_bonds": 0}, "structure_from_the_learned_potentials": {"cell_angstrom": [10.5, 10.5, 30.0], "elements": "O O Si Si O O O O O Si O O O Si Si Si O O Si O Si O O Si O Si O Si O O O O O O O Si Si O Si O Si Si Si O O O Si Si O Si O O O O Si O O Si O O O O O O Si O O O O O Si O Hf O O O O Hf Hf Hf O O O O O Hf O Hf O Hf O O O O Hf Hf O O Hf O O O Hf Hf Hf O O O O Hf O O Hf O O Hf Hf O O O O O O O O Hf O Hf O O O O Hf O O O Hf Hf O Hf O O Hf O Mo O O Mo O O O Mo Mo O O B O B O O O O O B O O B O O O", "tags": "01011100010100111110101100111011011000000010000101000001101110110101001122121222111121212111222212121112122211222112112212211112111212212221121211111111111111111111111111", "positions_angstrom": [[4.548, 9.423, 6.378], [9.807, 3.484, 9.46], [1.286, 8.733, 8.987], [0.62, 2.586, 9.824], [3.533, 1.922, 13.36], [3.422, 1.09, 10.786], [8.358, 1.677, 8.548], [8.595, 7.397, 7.841], [8.01, 4.345, 7.653], [4.511, 6.511, 10.379], [7.079, 8.586, 5.888], [0.395, 1.547, 11.046], [4.397, 6.359, 8.765], [4.321, 5.8, 7.268], [5.56, 8.871, 12.15], [3.365, 0.653, 12.36], [8.896, 8.672, 10.057], [5.657, 10.191, 15.993], [9.548, 6.023, 11.619], [0.946, 1.65, 8.53], [9.368, 7.359, 9.228], [2.76, 8.645, 8.299], [5.906, 1.277, 9.778], [3.249, 3.508, 13.579], [8.089, 6.135, 5.662], [7.242, 4.876, 6.309], [7.104, 9.285, 11.824], [4.414, 1.938, 9.844], [4.607, 10.127, 12.536], [6.336, 0.711, 5.406], [4.856, 8.004, 10.952], [3.116, 5.922, 10.967], [6.229, 2.314, 7.445], [6.76, 3.36, 12.094], [2.072, 4.044, 12.628], [0.662, 1.818, 6.919], [0.393, 9.435, 6.312], [3.767, 2.085, 8.38], [6.037, 2.273, 5.848], [2.039, 2.406, 6.343], [8.977, 3.139, 8.117], [6.831, 1.205, 8.446], [0.67, 0.01, 11.529], [0.237, 0.528, 6.013], [6.647, 10.227, 7.825], [4.456, 2.57, 5.707], [3.451, 2.866, 6.962], [8.66, 8.836, 11.657], [1.895, 8.942, 5.87], [1.89, 4.912, 11.284], [9.952, 2.892, 6.834], [6.951, 3.549, 5.336], [3.434, 4.455, 7.245], [9.718, 8.455, 5.719], [8.378, 7.651, 6.254], [4.589, 3.371, 10.57], [1.699, 3.768, 10.135], [3.227, 8.516, 6.725], [9.773, 9.928, 12.136], [0.641, 5.894, 11.573], [1.885, 0.035, 12.616], [3.613, 6.975, 6.398], [4.597, 4.297, 13.104], [5.716, 5.61, 11.038], [6.135, 9.835, 6.328], [8.945, 6.062, 10.114], [0.512, 7.299, 9.163], [9.0, 7.374, 12.344], [0.296, 9.447, 7.925], [5.799, 5.492, 6.702], [5.385, 4.179, 11.7], [1.264, 9.552, 10.359], [1.523, 0.17, 23.134], [5.358, 8.924, 22.655], [1.34, 6.882, 16.322], [0.155, 0.174, 24.607], [2.059, 2.13, 18.971], [9.36, 1.919, 24.234], [1.522, 7.17, 23.133], [9.36, 8.918, 24.237], [6.997, 4.141, 16.996], [10.082, 8.372, 15.109], [3.588, 0.53, 17.979], [9.49, 6.361, 17.421], [5.403, 7.173, 24.613], [7.388, 5.918, 17.642], [8.215, 0.169, 24.663], [5.809, 5.343, 20.314], [2.635, 1.92, 22.85], [9.699, 5.27, 20.568], [1.463, 7.496, 20.942], [6.596, 3.64, 21.079], [0.156, 7.173, 24.608], [8.215, 3.67, 24.661], [4.108, 8.918, 24.238], [6.772, 7.17, 23.139], [4.259, 3.072, 16.643], [0.108, 5.426, 22.65], [10.348, 8.816, 20.556], [7.883, 1.92, 22.851], [8.023, 1.422, 16.39], [9.443, 3.362, 20.776], [8.278, 0.321, 18.208], [1.523, 3.67, 23.133], [6.103, 2.477, 16.839], [8.214, 7.169, 24.664], [5.404, 0.172, 24.612], [7.884, 5.421, 22.85], [6.59, 1.601, 18.605], [5.611, 1.976, 20.474], [7.886, 8.919, 22.851], [5.404, 3.672, 24.613], [4.107, 5.419, 24.239], [6.477, 7.121, 21.058], [1.613, 3.641, 21.003], [4.108, 1.919, 24.24], [3.184, 7.67, 20.017], [3.692, 5.791, 20.207], [0.108, 8.924, 22.651], [5.357, 5.425, 22.656], [4.674, 3.607, 19.458], [0.155, 3.671, 24.606], [2.962, 3.671, 24.661], [4.638, 9.017, 19.857], [9.293, 9.628, 16.767], [0.351, 1.992, 20.432], [9.306, 7.203, 20.901], [6.772, 0.169, 23.14], [6.599, 0.284, 21.045], [5.736, 6.346, 18.535], [7.934, 5.351, 19.495], [2.963, 0.17, 24.662], [4.527, 9.31, 17.766], [0.108, 1.925, 22.648], [2.636, 8.92, 22.847], [3.814, 1.184, 20.237], [9.359, 5.42, 24.235], [6.771, 3.67, 23.139], [5.356, 1.925, 22.655], [2.735, 4.1, 19.418], [0.005, 4.218, 16.131], [2.962, 7.17, 24.66], [6.642, 8.95, 20.289], [2.635, 5.42, 22.849], [7.918, 3.747, 13.472], [6.723, 2.407, 14.751], [6.566, 9.337, 18.295], [0.642, 8.621, 16.749], [2.78, 3.95, 15.052], [4.699, 7.924, 16.133], [7.9, 9.415, 14.764], [0.507, 5.451, 17.155], [6.135, 8.572, 15.305], [7.203, 7.395, 16.147], [0.43, 8.704, 18.529], [3.135, 1.235, 19.057], [2.963, 8.056, 18.169], [9.014, 9.146, 15.462], [1.737, 9.779, 16.248], [9.732, 1.342, 18.91], [8.976, 2.42, 14.313], [8.59, 9.555, 19.804], [0.942, 0.107, 20.979], [7.965, 1.945, 15.167], [0.679, 5.102, 19.03], [2.484, 4.507, 17.342], [3.193, 3.835, 16.348], [9.089, 4.654, 12.403], [5.69, 8.05, 13.568], [7.389, 5.011, 14.414]]}, "structure_after_r2SCAN": {"cell_angstrom": [10.5, 10.5, 30.0], "elements": "O O Si Si O O O O O Si O O O Si Si Si O O Si O Si O O Si O Si O Si O O O O O O O Si Si O Si O Si Si Si O O O Si Si O Si O O O O Si O O Si O O O O O O Si O O O O O Si O Hf O O O O Hf Hf Hf O O O O O Hf O Hf O Hf O O O O Hf Hf O O Hf O O O Hf Hf Hf O O O O Hf O O Hf O O Hf Hf O O O O O O O O Hf O Hf O O O O Hf O O O Hf Hf O Hf O O Hf O Mo O O Mo O O O Mo Mo O O B O B O O O O O B O O B O O O", "tags": "01011100010100111110101100111011011000000010000101000001101110110101001122121222111121212111222212121112122211222112112212211112111212212221121211111111111111111111111111", "positions_angstrom": [[4.548, 9.423, 6.378], [9.811, 3.465, 9.465], [1.286, 8.733, 8.987], [0.615, 2.557, 9.838], [3.657, 1.839, 13.288], [3.458, 0.953, 10.755], [8.358, 1.677, 8.548], [8.595, 7.397, 7.841], [8.01, 4.345, 7.653], [4.563, 6.417, 10.385], [7.079, 8.586, 5.888], [0.371, 1.505, 11.048], [4.397, 6.359, 8.765], [4.321, 5.8, 7.268], [5.612, 8.743, 12.227], [3.416, 0.55, 12.345], [8.891, 8.626, 10.083], [6.134, 9.926, 16.026], [9.567, 5.925, 11.62], [0.946, 1.65, 8.53], [9.368, 7.324, 9.24], [2.76, 8.645, 8.299], [5.913, 1.263, 9.768], [3.374, 3.417, 13.561], [8.089, 6.135, 5.662], [7.242, 4.876, 6.309], [7.141, 9.205, 11.902], [4.403, 1.877, 9.846], [4.616, 9.982, 12.554], [6.336, 0.711, 5.406], [4.939, 7.876, 11.012], [3.163, 5.85, 10.978], [6.229, 2.314, 7.445], [6.812, 3.201, 12.034], [2.167, 3.97, 12.648], [0.662, 1.818, 6.919], [0.393, 9.435, 6.312], [3.767, 2.085, 8.38], [6.037, 2.273, 5.848], [2.039, 2.406, 6.343], [8.977, 3.139, 8.117], [6.831, 1.205, 8.446], [0.684, -0.021, 11.547], [0.237, 0.528, 6.013], [6.647, 10.227, 7.825], [4.456, 2.57, 5.707], [3.451, 2.866, 6.962], [8.695, 8.762, 11.694], [1.895, 8.942, 5.87], [1.941, 4.837, 11.312], [9.952, 2.892, 6.834], [6.951, 3.549, 5.336], [3.434, 4.455, 7.245], [9.718, 8.455, 5.719], [8.378, 7.651, 6.254], [4.558, 3.288, 10.604], [1.718, 3.702, 10.158], [3.227, 8.516, 6.725], [9.8, 9.87, 12.16], [0.665, 5.785, 11.579], [1.906, 0.012, 12.622], [3.613, 6.975, 6.398], [4.706, 4.236, 13.092], [5.779, 5.471, 10.955], [6.135, 9.835, 6.328], [8.969, 6.01, 10.105], [0.512, 7.299, 9.163], [9.047, 7.292, 12.337], [0.296, 9.447, 7.925], [5.799, 5.492, 6.702], [5.464, 4.061, 11.682], [1.27, 9.536, 10.362], [1.951, -0.395, 22.963], [5.786, 8.359, 22.484], [1.718, 6.352, 16.215], [0.582, -0.391, 24.436], [2.596, 1.695, 18.822], [9.788, 1.355, 24.063], [1.95, 6.605, 22.962], [9.788, 8.353, 24.066], [7.275, 3.333, 16.848], [10.465, 7.943, 14.924], [4.317, 0.401, 17.64], [9.75, 5.753, 17.091], [5.831, 6.608, 24.442], [7.665, 5.15, 17.303], [8.642, -0.395, 24.491], [6.26, 4.794, 20.11], [3.063, 1.355, 22.679], [9.917, 4.767, 20.444], [1.946, 6.96, 20.787], [7.083, 3.081, 20.9], [0.583, 6.608, 24.436], [8.642, 3.106, 24.49], [4.535, 8.354, 24.067], [7.199, 6.605, 22.968], [4.637, 2.828, 16.409], [0.535, 4.861, 22.478], [10.936, 8.314, 20.345], [8.311, 1.355, 22.679], [8.424, 0.987, 16.17], [9.926, 2.882, 20.658], [8.801, -0.023, 18.023], [1.95, 3.105, 22.962], [6.221, 1.663, 16.67], [8.642, 6.604, 24.492], [5.831, -0.393, 24.44], [8.311, 4.856, 22.678], [6.984, 1.002, 18.453], [6.126, 1.37, 20.356], [8.313, 8.354, 22.68], [5.831, 3.107, 24.442], [4.535, 4.854, 24.068], [6.957, 6.529, 20.888], [2.066, 3.106, 20.857], [4.536, 1.354, 24.068], [3.853, 7.384, 20.229], [4.174, 5.456, 20.062], [0.536, 8.359, 22.479], [5.785, 4.86, 22.484], [5.016, 3.066, 19.498], [0.582, 3.106, 24.434], [3.39, 3.106, 24.49], [5.507, 8.449, 19.823], [9.796, 9.231, 16.62], [0.839, 1.497, 20.233], [9.56, 6.884, 20.53], [7.2, -0.396, 22.968], [7.158, -0.31, 20.887], [6.086, 5.61, 18.261], [8.302, 4.767, 19.219], [3.39, -0.395, 24.49], [5.15, 9.032, 17.918], [0.535, 1.36, 22.477], [3.064, 8.355, 22.676], [4.365, 0.5, 19.936], [9.787, 4.855, 24.064], [7.199, 3.106, 22.968], [5.784, 1.36, 22.484], [3.191, 3.765, 19.368], [0.471, 3.52, 16.274], [3.39, 6.605, 24.489], [7.559, 8.322, 20.125], [3.063, 4.855, 22.677], [8.009, 3.463, 13.441], [7.015, 1.881, 14.503], [7.313, 8.77, 18.152], [1.068, 8.098, 16.538], [2.977, 3.795, 15.05], [5.119, 7.696, 16.342], [8.246, 8.946, 14.763], [0.824, 4.931, 17.111], [6.497, 8.203, 15.33], [7.429, 6.803, 15.897], [0.835, 8.036, 18.298], [3.696, 0.871, 18.804], [3.466, 8.04, 18.477], [9.432, 8.724, 15.364], [2.245, 9.217, 16.154], [10.256, 1.076, 18.63], [9.242, 2.272, 14.199], [9.318, 9.355, 19.677], [1.455, -0.403, 20.782], [8.278, 1.59, 15.007], [0.931, 4.677, 18.964], [2.892, 4.174, 17.354], [3.547, 3.576, 16.284], [9.066, 4.578, 12.401], [5.787, 7.906, 13.625], [7.458, 4.57, 14.566]]}, "run_times": ["melt and quench of 2 cells with the learned potential PET-MAD, 64 runs (170 atoms): 2,168 to 5,358 s each on 4 vCPUs (AMD EPYC, Intel Xeon).", "r²SCAN relaxation, 128 runs (170 atoms): 112 to 1,341 s each on 16 vCPUs (AMD EPYC, Intel Xeon).", "HSE06 single point, 4 runs (170 atoms): 652 to 922 s each on 16 vCPUs (AMD EPYC, Intel Xeon)."]}